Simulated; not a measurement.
{"formula": "Ti6SnBi", "space_group": "Amm2", "property": "electric field gradients and quadrupole couplings", "method": {"name": "r²SCAN", "program": "dft", "known_error": "In our tests on 74 crystals, none a known magnet or with a U, 83 quadrupole couplings lay typically 10% from the measured ones, but small ones can be far off, and in four salts with nearly degenerate d orbitals Fe's Mössbauer splittings were mostly 1.6 to 3 times too large."}, "notes": ["The gradients are for atoms at rest. Vzz is the tensor's principal value of largest size. A coupling is the size of eQVzz/h, for the isotope's tabulated quadrupole moment Q (Stone, IAEA, INDC(NDS)-0833, 2021, and for Bi arXiv:2503.19488). A site's number counts its element's sites in the structure's order. The gradients are calculated with harder PAW data than usual, which can change the gradients at elements other than Bi by about a tenth.", "Spin–orbit coupling is left out, which can move the gradients at and beside Sn and Bi. In our tests it moved some heavy elements' by next to nothing, and Bi's in Bi₂Se₃ by over half.", "The gradients are those of the magnetic state, whose order, uneven filling of the orbitals or slight distortion can give a site a gradient or an asymmetry that the structure's symmetry forbids. Where it makes a site's atoms differ, the largest is given. An NQR line leaves out the hyperfine field of that order, which would split it.", "The remaining notes are on the crystal's structure and ground state.", "r²SCAN can give a metal moments that are too large, or that the real one lacks, and can choose the wrong order."], "caution": "Some of these results are doubtful; see the notes after them.", "values": {"sites": {"Ti1": {"Vzz_1e21_V_per_m2": -0.37, "asymmetry": 0.58, "isotope": "49Ti", "quadrupole_coupling_size_MHz": 2.21, "highest_NQR_line_MHz": 0.457}, "Ti2": {"Vzz_1e21_V_per_m2": 2.81, "asymmetry": 0.14, "isotope": "49Ti", "quadrupole_coupling_size_MHz": 16.8, "highest_NQR_line_MHz": 3.59}, "Ti3": {"Vzz_1e21_V_per_m2": 2.68, "asymmetry": 0.66, "isotope": "49Ti", "quadrupole_coupling_size_MHz": 16.0, "highest_NQR_line_MHz": 3.27}, "Ti4": {"Vzz_1e21_V_per_m2": 5.03, "asymmetry": 0.4, "isotope": "49Ti", "quadrupole_coupling_size_MHz": 30.1, "highest_NQR_line_MHz": 6.34}, "Sn": {"Vzz_1e21_V_per_m2": 3.5, "asymmetry": 0.6}, "Bi": {"Vzz_1e21_V_per_m2": 8.1, "asymmetry": 0.01, "Vzz_axis": "along b (towards a neighbouring Ti)", "isotope": "209Bi", "quadrupole_coupling_size_MHz": 82.6, "highest_NQR_line_MHz": 13.8}}}, "structure": {"cell": {"a": 4.764, "b": 6.264, "c": 9.839}, "sites": [["Ti", "2a", 0, 0, 0], ["Ti", "2b", 0.5, 0, 0.2551], ["Ti", "4d", 0, 0.239, 0.7169], ["Ti", "4e", 0.5, 0.2321, 0.5347], ["Sn", "2a", 0, 0, 0.4562], ["Bi", "2b", 0.5, 0, 0.7975]], "relaxed_in": "r²SCAN", "starting_structure": "a calculated one from the Alexandria database"}, "ground_state": {"method": "r²SCAN", "program": "dft", "energy_above_hull_meV_per_atom": 15, "magnetic_order": "antiferromagnetic"}, "notes_on_the_results": {"notes": ["By Löwdin's projections, Bi's p orbital along the axis of Vzz holds 1.28 electrons, and the two across it 1.30 each on average. These counts move charge from anions to cations, so they compare only between sites with like neighbours, and to about 0.03 electron. In our tests an imbalance of under 0.2 electron followed the gradient poorly.", "At Ti1, Ti2, Ti3, Ti4 and Sn, a coarser mesh of k-points may change the gradient by up to a quarter, or by 0.04 × 10²¹ V/m² where it is small.", "The remaining notes are on the crystal's structure and ground state.", "Another structure of this formula, one from OQMD in space group Pm-3, lies 12 meV per atom below the crystal."]}, "run_times": {"this_property": ["r²SCAN single point with electric field gradients, 2 runs (16 atoms, spin-polarised, 800 eV cutoff): 3.5 min (320 k-points) and 5.9 min (640 k-points) on 16 vCPUs (AMD EPYC).", "r²SCAN single point (16 atoms, 336 k-points, spin-polarised): 1.9 min on 16 vCPUs (AMD EPYC).", "Together these used 3.0 vCPU-hours."]}}